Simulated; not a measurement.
{"formula": "C4HBr2NO2", "space_group": "P2_1/c", "property": "band gap under pressure", "method": {"name": "r²SCAN+rVV10, from cells of slightly less and more volume with the shape and atoms relaxed, at 0 K", "program": "dft", "known_error": "In our tests of r²SCAN on nine mostly stiff crystals without moments, the gap's dE/d ln V was on average 1.0 eV from the measured one and its dE/dP 7 meV per GPa, though a soft crystal's error per GPa can be many times that."}, "notes": ["Its molecules, chains or layers are only weakly bound to one another, so the modulus, and any slope per GPa, is rough.", "The remaining notes are on the crystal's structure and ground state.", "In a crystal of molecules, the gap in r²SCAN+rVV10 was typically 35 to 45% narrower than by G₀W₀ in our tests."], "structure": {"cell": {"a": 10.064, "b": 8.004, "c": 7.519, "beta": 98.07}, "sites": [["C", "4e", 0.1058, 0.0668, 0.3742], ["C", "4e", 0.2194, 0.5216, 0.9851], ["C", "4e", 0.2393, 0.2372, 0.0285], ["C", "4e", 0.2992, 0.0941, 0.5745], ["H", "4e", 0.0625, 0.1737, 0.848], ["O", "4e", 0.0129, 0.0059, 0.275], ["O", "4e", 0.2798, 0.1028, 0.0864], ["N", "4e", 0.1248, 0.2349, 0.407], ["Br", "4e", 0.2314, 0.7492, 0.4911], ["Br", "4e", 0.456, 0.0661, 0.7297]], "relaxed_in": "r²SCAN+rVV10", "starting_structure": "a measured one from the Crystallography Open Database"}, "values": {"gap_slope_with_pressure_meV_per_GPa": -191, "gap_slope_with_log_volume_eV": 2.7, "least_direct_gap_slope_with_log_volume_eV": 2.57, "hydrostatic_bulk_modulus_GPa": 14.1}, "ground_state": {"method": "r²SCAN+rVV10", "program": "dft", "energy_above_hull_meV_per_atom": 224, "band_gap_eV": 2.13, "magnetic_order": "none"}, "notes_on_the_results": {"notes": ["With 2% less and more volume (steps of 0.02 in ln V), and the shape and atoms relaxed, the pressure changes by +0.30 and −0.26 GPa, which is a bulk modulus of 14.1 GPa. Each 1% of volume changes a by 0.31%, b by 0.18% and c by 0.56%, and the angles too.", "The r²SCAN+rVV10 gap changes by −55 meV when squeezed and by +53 meV when stretched, so dE/d ln V is 2.70 eV and dE/dP is −191.0 meV per GPa.", "The least direct gap changes by −52 meV when squeezed and by +51 meV when stretched, so its dE/d ln V is 2.57 eV and its dE/dP is −182.0 meV per GPa.", "The remaining notes are on the crystal's structure and ground state.", "Its volume ends 6% smaller than in the measured structure from which it began. The calculation leaves out thermal and zero-point expansion."]}, "run_times": {"this_property": ["r²SCAN+rVV10 relaxation in a fixed cell, 9 runs (40 atoms, 72 k-points): from 19 s (1 step) to 97 s (8 steps) on 16 vCPUs, summing to 6.8 min.", "r²SCAN+rVV10 single point with band energies, 3 runs (40 atoms, 18 k-points, bands at 51 k-points): 22 to 34 s each on 16 vCPUs (Intel Xeon), summing to 88 s.", "Together these used 2.2 vCPU-hours."]}}